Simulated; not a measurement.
{"formula": "Sc4IrPd2Sn", "space_group": "R-3m", "property": "plasma frequency and Fermi velocity", "method": {"name": "r²SCAN", "program": "The DFT code and BoltzTraP2 26.3.1", "known_error": "In our tests on 28 metals, its plasma frequencies missed the measured ones by 13% in the median and were mostly too high, most of all in the magnets Fe and FeSn, at 1.7 and 2.6 times the measured."}, "notes": ["BoltzTraP2 interpolated the bands from 396 irreducible k-points. The sums over the Fermi surface are at 300 K, without spin–orbit coupling. The plasma frequency is Drude's, unscreened. All electrons are taken to have one mean free path λ, which isn't calculated. Correlations that make electrons heavier are left out."], "structure": {"cell": {"a": 4.718, "c": 23.248}, "sites": [["Sc", "6c", 0, 0, 0.1154], ["Sc", "6c", 0, 0, 0.3678], ["Ir", "3a", 0, 0, 0], ["Pd", "6c", 0, 0, 0.2433], ["Sn", "3b", 0, 0, 0.5]], "relaxed_in": "r²SCAN", "starting_structure": "a calculated one from the Alexandria database"}, "values": {"plasma_frequency_eV": 3.99, "rms_fermi_velocity_1e5_m_per_s": 4.74, "resistivity_times_mean_free_path_1e-16_ohm_m2": 15.4, "lowest_plasma_frequency_eV": 3.26, "highest_plasma_frequency_eV": 4.31, "resistivity_times_mean_free_path_along_best_axis_1e-16_ohm_m2": 13.2, "resistivity_times_mean_free_path_along_worst_axis_1e-16_ohm_m2": 23.0}, "ground_state": {"method": "r²SCAN", "program": "dft", "energy_above_hull_meV_per_atom": 34, "magnetic_order": "none"}, "notes_on_the_results": {"notes": ["The plasma frequency is 4.31 eV in the ab plane and 3.26 along c, with a root mean square of 3.99. On their own k-mesh, these sums have 0.51 states per eV and atom at the Fermi level.", "The resistivity times λ is 13.2 × 10⁻¹⁶ Ω m² in the ab plane and 23.0 along c, with a harmonic mean of 15.4."]}, "run_times": {"this_property": ["r²SCAN single point with band energies, 2 runs (8 atoms, 338 k-points): 16 s (bands at 58 k-points) and 22 s (bands at 144 k-points) on 4 vCPUs (AMD EPYC).", "r²SCAN single point with band energies, 3 runs (8 atoms, 338 k-points): from 15 s to 18 s (both of those: bands at 320 k-points) on 16 vCPUs (AMD EPYC), summing to 50 s.", "BoltzTraP2, band interpolation and Boltzmann transport, 3 runs (8 atoms): from 3 s (4 bands, 58 irreducible k-points) to 5 s (5 bands, 396 irreducible k-points) on 4 vCPUs (AMD EPYC), summing to 12 s.", "Together these used 17 vCPU-minutes."]}}